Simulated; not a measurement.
{"material": "amorphous SiO₂/largely crystalline HfO₂ with an oxide layer of 75% Zr and 25% Pr", "family": "dipole layers between amorphous silica and largely crystalline hafnia", "design": {"dopant": "Pr", "codopant": "Zr", "share": 75}, "added_cations_1e14_per_cm2": {"Pr": 1.81, "Zr": 5.44}, "method": "Learned potentials made this structure. NEP89 quenched the two films, and PET-MAD relaxed them, and then, with every mass set to 25 u, melted the middle of the stack at 5000 K, held it at 3200 K for 4.5 ps, cooled it to 1400 K in 9 ps and then to 100 K, and relaxed it. r²SCAN in our DFT code at 500 eV (PAW, Γ point, dipole correction) then relaxed it for up to 12 steps, towards 0.12 eV/Å. Atoms tagged 0 stayed where the potentials put them, and those tagged 2 moved as one body. The undoped stacks' and crystalline oxides' values were calculated beforehand in our DFT code, with the same PAW files. A threshold shift is the vacuum step of a blank, which is the same stack with a layer of HfO₂, less this stack's. The learned potential is poor for open 4f shells, so it melted La in place of Pr, and only the DFT relaxation tells the two apart. There Pr is trivalent, with its 4f electrons held in the core, so their levels are left out of the gap.", "check_against_measurements": "This method missed its check: for six elements, differences between mean shifts were 0.32 V off, where 0.25 was allowed and predicting no change gives 0.44. That supports a large change's direction, and not its size. The other quantities are unchecked. No measured shift was compared for Pr. No measured shift was compared for Zr.", "limits": "There is no silicon channel, gate metal or fixed charge, and the layer was put at the interface by hand. The potentials have no explicit long-range electrostatics. PET-MAD's energies favour large dipoles more than r²SCAN's do, so it probably exaggerates differences between layers. The slab's free faces can set its gap. The melt's height is fixed by an assumed volume for each oxide, which the added thickness mostly repeats.", "note": "This is one small glass. Its step scatters from glass to glass by 0.6 to 1.2 V, depending on the layer, so only the mean of many is a prediction. A state's shares are as our DFT code divides it among the atoms, and another division would give other shares.", "caution": "Some of these results are doubtful; see the notes after them.", "zero_of_the_shifts": "The blank only adds HfO₂ to HfO₂, which should shift nothing, yet its vacuum step lies 0.26 ± 0.05 V from that of the stack with no layer, for an unknown cause. So the zero of these shifts is unsure by about that much, and those from the blank were mostly more negative than the measured ones.", "threshold_shift_of_all_cells_V": {"mean": -0.261, "standard_error": 0.068, "cells": 128, "mean_from_the_stack_with_no_layer": 0.004}, "r2SCAN": {"vacuum_step_hafnia_less_silica_eV": -1.704, "slab_gap_eV": 4.138, "highest_filled_state_shares": {"O": 0.96, "Si": 0.03, "Hf": 0.0, "Pr": 0.01, "Zr": 0.01}, "lowest_empty_state_shares": {"O": 0.4, "Si": 0.01, "Hf": 0.43, "Pr": 0.0, "Zr": 0.15}, "threshold_shift_V": -0.192, "largest_force_left_eV_per_angstrom": 0.09, "dopants": {"Pr": {"effective_coordination_number": 5.64, "oxygen_bond_angstrom": 2.429, "share_of_its_oxygens_on_Si": 0.73, "share_of_its_oxygens_on_Hf": 0.55}, "Zr": {"effective_coordination_number": 5.5, "oxygen_bond_angstrom": 2.085, "share_of_its_oxygens_on_Si": 0.52, "share_of_its_oxygens_on_Hf": 0.52}}, "Si_O_Si_bridges": 39, "oxygens_on_one_Si": 18, "O_O_bonds": 0}, "structure_from_the_learned_potentials": {"cell_angstrom": [10.5, 10.5, 29.0], "elements": "O O O O Si Si O Si Si Si Si O O Si O O O O Si O O O Si O O O Si Si O Si Si Si Si O O O O Si O O O Si O Si O O O O Si O O O O O O Si Si O Si O O O O O Si O O O O Si O O Hf O O O O O O O O O O O O O O Hf O Hf O Hf O O Hf O O O O O Hf Hf O Hf O O O O O Hf O Hf Hf Hf O Hf O Hf O Hf O O O O O O Hf Hf Hf O Hf O O O Hf Hf Hf O O O O Hf Hf O O O Pr O Zr Zr O Pr Zr O O O O O Zr O O Zr O O O Zr O", "tags": "11100110101111110100100100100100010101110111101110000011010011101010010111211112112221122211221212112121222222211222121212121112221211212112111211111111111111111111111", "positions_angstrom": [[1.681, 2.823, 10.05], [8.266, 2.501, 20.163], [8.084, 7.756, 18.307], [1.158, 9.436, 7.179], [10.282, 9.322, 7.986], [7.802, 3.521, 11.753], [6.394, 8.836, 11.826], [3.871, 9.848, 6.494], [2.257, 1.843, 11.205], [7.702, 5.45, 6.445], [3.817, 0.218, 9.374], [3.661, 2.317, 11.895], [1.502, 5.035, 11.243], [8.272, 6.412, 11.564], [8.894, 9.592, 11.733], [2.552, 0.474, 10.379], [6.388, 6.367, 6.246], [1.21, 1.583, 12.433], [8.786, 3.986, 8.838], [4.925, 8.612, 6.324], [10.266, 4.5, 9.264], [4.45, 1.598, 8.815], [5.206, 7.167, 7.007], [7.977, 7.326, 12.923], [5.641, 7.363, 8.572], [8.546, 9.056, 5.406], [4.74, 3.221, 12.735], [4.771, 2.083, 7.302], [7.656, 3.997, 5.711], [1.302, 4.372, 9.772], [1.164, 9.407, 5.568], [3.706, 4.853, 7.902], [9.131, 0.048, 5.809], [4.907, 4.951, 9.055], [3.899, 6.18, 6.966], [8.05, 3.382, 10.152], [9.299, 10.493, 7.438], [8.452, 3.97, 16.345], [7.549, 9.527, 14.149], [8.668, 2.498, 12.693], [9.624, 7.906, 7.525], [10.136, 8.727, 11.076], [6.191, 3.413, 11.997], [7.751, 8.971, 12.672], [4.942, 10.082, 10.297], [0.422, 7.996, 5.16], [5.294, 0.507, 12.88], [7.093, 6.19, 10.47], [5.596, 6.277, 9.785], [3.931, 3.467, 7.07], [6.352, 2.299, 7.17], [4.395, 0.877, 6.259], [0.125, 0.099, 5.102], [2.744, 9.601, 5.309], [2.452, 6.549, 13.154], [0.777, 0.929, 16.371], [9.46, 7.758, 5.889], [9.534, 7.184, 10.898], [7.792, 2.586, 6.516], [8.871, 6.288, 5.669], [8.526, 4.936, 12.177], [2.965, 0.73, 18.428], [0.33, 2.473, 20.126], [8.246, 1.367, 5.526], [5.09, 9.785, 11.872], [8.867, 2.793, 7.727], [10.451, 1.0, 14.972], [2.251, 5.004, 8.601], [7.91, 5.144, 8.051], [2.198, 5.038, 12.714], [3.472, 9.816, 8.081], [10.454, 9.316, 9.587], [9.597, 0.797, 19.793], [0.357, 0.936, 17.997], [1.393, 9.504, 23.895], [5.778, 0.86, 18.1], [0.322, 9.603, 19.966], [8.248, 5.852, 20.082], [7.184, 2.91, 16.222], [6.636, 6.005, 23.898], [3.027, 9.452, 20.258], [0.249, 6.091, 19.956], [1.708, 7.753, 22.078], [9.451, 9.508, 23.846], [9.447, 6.012, 23.853], [5.573, 6.212, 19.555], [0.721, 5.864, 16.083], [5.488, 0.756, 23.467], [4.238, 4.263, 21.885], [8.08, 6.009, 22.376], [3.159, 5.976, 20.244], [4.188, 7.68, 19.806], [4.238, 0.756, 21.88], [6.963, 4.258, 22.082], [7.108, 5.938, 18.304], [6.962, 0.757, 22.082], [5.281, 8.054, 14.436], [4.194, 6.016, 23.843], [5.764, 6.681, 16.738], [8.524, 4.112, 18.035], [5.492, 4.257, 23.47], [4.474, 0.742, 19.747], [6.962, 7.757, 22.085], [4.379, 4.331, 19.658], [1.711, 0.756, 22.078], [9.49, 0.757, 21.892], [9.45, 2.507, 23.847], [6.636, 9.507, 23.898], [1.708, 4.259, 22.073], [2.826, 9.505, 22.362], [4.195, 9.508, 23.835], [6.98, 2.47, 18.522], [7.081, 9.628, 18.408], [0.245, 0.755, 23.473], [9.489, 4.259, 21.893], [5.487, 7.756, 23.471], [9.706, 3.564, 15.461], [0.246, 4.256, 23.474], [5.526, 9.341, 19.652], [0.243, 7.754, 23.476], [8.298, 9.57, 20.203], [1.392, 6.002, 23.896], [3.307, 8.211, 18.023], [1.392, 2.509, 23.889], [1.326, 9.903, 16.38], [3.125, 2.547, 20.278], [5.534, 4.638, 15.679], [2.828, 6.007, 22.365], [8.078, 9.507, 22.374], [4.195, 2.508, 23.834], [9.875, 4.358, 19.743], [6.636, 2.507, 23.894], [4.034, 10.264, 15.541], [5.981, 5.738, 14.121], [8.08, 2.507, 22.373], [1.767, 9.555, 18.557], [2.827, 2.508, 22.36], [0.641, 4.035, 18.107], [8.276, 0.78, 18.205], [9.49, 7.754, 21.892], [0.405, 8.034, 18.051], [9.682, 7.733, 19.74], [4.219, 8.423, 16.123], [4.237, 7.755, 21.882], [3.838, 4.627, 12.669], [3.162, 3.964, 18.106], [2.169, 9.782, 13.619], [9.171, 7.88, 15.469], [4.442, 6.834, 12.975], [7.176, 7.5, 15.23], [0.831, 8.854, 12.114], [6.04, 0.691, 15.034], [1.872, 4.362, 16.322], [3.631, 5.032, 15.702], [1.374, 4.08, 13.765], [6.448, 9.121, 16.549], [7.759, 5.437, 16.112], [5.863, 4.219, 18.009], [10.365, 2.59, 13.726], [5.066, 2.992, 14.324], [2.468, 8.009, 15.247], [0.506, 7.768, 16.075], [5.554, 2.558, 19.946], [4.677, 6.66, 11.031], [3.853, 8.851, 12.394], [1.812, 2.489, 18.722], [1.763, 2.232, 16.361]]}, "structure_after_r2SCAN": {"cell_angstrom": [10.5, 10.5, 29.0], "elements": "O O O O Si Si O Si Si Si Si O O Si O O O O Si O O O Si O O O Si Si O Si Si Si Si O O O O Si O O O Si O Si O O O O Si O O O O O O Si Si O Si O O O O O Si O O O O Si O O Hf O O O O O O O O O O O O O O Hf O Hf O Hf O O Hf O O O O O Hf Hf O Hf O O O O O Hf O Hf Hf Hf O Hf O Hf O Hf O O O O O O Hf Hf Hf O Hf O O O Hf Hf Hf O O O O Hf Hf O O O Pr O Zr Zr O Pr Zr O O O O O Zr O O Zr O O O Zr O", "tags": "11100110101111110100100100100100010101110111101110000011010011101010010111211112112221122211221212112121222222211222121212121112221211212112111211111111111111111111111", "positions_angstrom": [[1.635, 2.692, 9.744], [8.093, 2.523, 19.815], [7.927, 7.801, 17.961], [1.158, 9.436, 7.179], [10.282, 9.322, 7.986], [7.688, 3.589, 11.687], [6.406, 8.912, 11.688], [3.871, 9.848, 6.494], [2.19, 1.867, 11.022], [7.702, 5.45, 6.445], [3.822, 0.217, 9.344], [3.575, 2.413, 11.687], [1.345, 4.711, 11.193], [8.28, 6.452, 11.521], [8.893, 9.635, 11.586], [2.574, 0.425, 10.388], [6.388, 6.367, 6.246], [1.132, 1.681, 12.252], [8.786, 3.986, 8.838], [4.925, 8.612, 6.324], [10.252, 4.523, 9.186], [4.45, 1.598, 8.815], [5.206, 7.167, 7.007], [7.925, 7.409, 12.83], [5.641, 7.363, 8.572], [8.546, 9.056, 5.406], [4.621, 3.3, 12.567], [4.771, 2.083, 7.302], [7.656, 3.997, 5.711], [1.264, 4.268, 9.643], [1.164, 9.407, 5.568], [3.706, 4.853, 7.902], [9.131, 0.048, 5.809], [4.909, 4.948, 9.049], [3.899, 6.18, 6.966], [8.023, 3.4, 10.123], [9.299, 10.493, 7.438], [8.307, 4.034, 16.053], [7.51, 9.686, 13.966], [8.466, 2.496, 12.608], [9.624, 7.906, 7.525], [10.193, 8.758, 11.09], [6.072, 3.518, 11.854], [7.745, 9.064, 12.53], [4.996, 10.064, 10.165], [0.422, 7.996, 5.16], [4.984, 0.457, 12.764], [7.124, 6.21, 10.413], [5.603, 6.275, 9.777], [3.931, 3.467, 7.07], [6.352, 2.299, 7.17], [4.395, 0.877, 6.259], [0.125, 0.099, 5.102], [2.744, 9.601, 5.309], [2.153, 6.524, 12.89], [0.593, 0.949, 16.029], [9.46, 7.758, 5.889], [9.6, 7.194, 10.938], [7.792, 2.586, 6.516], [8.871, 6.288, 5.669], [8.472, 4.963, 12.159], [2.814, 0.761, 18.044], [0.166, 2.502, 19.734], [8.246, 1.367, 5.526], [5.037, 9.73, 11.727], [8.867, 2.793, 7.727], [10.126, 1.052, 14.743], [2.251, 5.004, 8.601], [7.91, 5.144, 8.051], [2.052, 4.981, 12.609], [3.472, 9.816, 8.081], [10.531, 9.295, 9.582], [9.447, 0.834, 19.428], [0.218, 0.898, 17.645], [1.192, 9.537, 23.509], [5.64, 0.907, 17.75], [0.165, 9.627, 19.612], [8.097, 5.886, 19.742], [7.083, 2.931, 15.924], [6.435, 6.039, 23.512], [2.84, 9.479, 19.878], [0.098, 6.161, 19.549], [1.507, 7.787, 21.692], [9.25, 9.542, 23.46], [9.246, 6.046, 23.467], [5.403, 6.24, 19.242], [0.649, 6.0, 15.771], [5.287, 0.79, 23.081], [4.037, 4.297, 21.499], [7.879, 6.043, 21.99], [2.97, 6.003, 19.849], [4.011, 7.702, 19.435], [4.037, 0.79, 21.494], [6.762, 4.292, 21.696], [6.955, 5.991, 18.007], [6.761, 0.791, 21.696], [5.242, 8.152, 14.17], [3.993, 6.049, 23.457], [5.619, 6.774, 16.496], [8.379, 4.15, 17.732], [5.291, 4.291, 23.084], [4.298, 0.787, 19.365], [6.761, 7.791, 21.699], [4.196, 4.366, 19.283], [1.51, 0.79, 21.692], [9.289, 0.791, 21.506], [9.249, 2.541, 23.461], [6.436, 9.541, 23.512], [1.507, 4.293, 21.686], [2.625, 9.539, 21.976], [3.994, 9.542, 23.449], [6.829, 2.515, 18.19], [6.934, 9.681, 18.091], [0.044, 0.789, 23.087], [9.288, 4.293, 21.507], [5.286, 7.79, 23.085], [9.59, 3.697, 15.19], [0.045, 4.29, 23.088], [5.338, 9.376, 19.273], [0.042, 7.788, 23.09], [8.135, 9.611, 19.838], [1.191, 6.036, 23.51], [3.123, 8.222, 17.661], [1.192, 2.543, 23.503], [1.253, 9.978, 15.918], [2.937, 2.588, 19.89], [5.352, 4.698, 15.441], [2.627, 6.041, 21.979], [7.877, 9.541, 21.988], [3.994, 2.542, 23.448], [9.741, 4.413, 19.385], [6.435, 2.541, 23.508], [3.971, 10.371, 15.365], [5.837, 5.793, 13.918], [7.879, 2.541, 21.987], [1.607, 9.582, 18.184], [2.626, 2.542, 21.974], [0.503, 4.097, 17.748], [8.13, 0.829, 17.847], [9.289, 7.788, 21.506], [0.239, 8.149, 17.591], [9.549, 7.801, 19.328], [4.176, 8.505, 15.864], [4.036, 7.789, 21.496], [3.694, 4.668, 12.574], [3.032, 3.953, 17.703], [2.392, 10.102, 13.416], [9.072, 7.929, 15.192], [4.166, 6.878, 12.916], [7.08, 7.539, 14.982], [0.786, 8.967, 12.223], [5.995, 0.77, 14.835], [1.713, 4.437, 15.947], [3.477, 5.193, 15.379], [1.306, 4.052, 13.733], [6.338, 9.189, 16.248], [7.597, 5.49, 15.847], [5.708, 4.273, 17.672], [10.218, 2.613, 13.526], [4.92, 3.004, 14.145], [2.554, 8.099, 14.797], [0.451, 7.886, 15.576], [5.375, 2.6, 19.586], [4.7, 6.625, 11.04], [3.763, 8.795, 12.131], [1.647, 2.523, 18.32], [1.555, 2.26, 15.997]]}, "notes_on_the_results": {"known_limit": "Where our DFT code holds a lanthanide's 4f shell in the core, it uses pslibrary's PAW files with an added f projector. That projector was set by agreement with VASP, so a repeat in VASP isn't wholly independent. "}, "run_times": ["melt and quench of 2 cells with the learned potential PET-MAD, 64 runs (167 atoms): 2,138 to 7,939 s each on 4 vCPUs (AMD EPYC, Intel Xeon).", "r²SCAN relaxation in our DFT code, 128 runs (167 atoms): 136 to 1,283 s each on 16 vCPUs (AMD EPYC, Intel Xeon).", "HSE06 single point in our DFT code, 4 runs (167 atoms): 531 to 1,352 s each on 16 vCPUs (AMD EPYC, Intel Xeon)."]}